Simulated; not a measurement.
{"material": "amorphous Si₇₂B₁₁Al₁₀La₇ oxynitride with 38% N", "nominal_atomic_percent": {"Al": 3.9, "B": 4.29, "La": 2.73, "N": 23.17, "O": 37.81, "Si": 28.09}, "how_its_cells_were_made": "The learned potential PET-MAD-S 1.6 cooled 6 melts of about 100 atoms (starting temperature 3900 to 4300 K) at 110 to 120 K/ps, with its pressure corrected to DFT's, to 45% of their starting temperature, and then to 300 K in a few ps. VASP, in r²SCAN+rVV10 without spin, then relaxed each glass's atoms and volume at 0 K. Springs kept the hot anions from pairing. So fast a quench leaves more disorder than a real glass has, and the composition may really crystallise or unmix.", "cell": "Number 2 of 6. One cell's values scatter about the glass's.", "atoms_in_the_cell": {"Al": 4, "B": 4, "La": 3, "N": 23, "O": 38, "Si": 28}, "structure": {"method": "A learned potential's quench, last relaxed in r²SCAN+rVV10 by our DFT code.", "cubic_cell_side_angstrom": 10.696, "positions_angstrom": {"Al": [[3.62, 1.96, 1.06], [3.13, 9.71, 0.11], [6.94, 1.59, 0.77], [7.54, 0.89, 5.86]], "B": [[9.42, 6.96, 5.17], [4.79, 1.72, 4.43], [4.87, 4.28, 4.5], [6.37, 8.37, 3.18]], "La": [[5.36, 4.04, 9.84], [1.96, 3.9, 8.89], [10.17, 4.17, 4.71]], "N": [[3.75, 0.15, 1.36], [6.32, 4.49, 4.38], [8.86, 2.11, 8.77], [4.2, 5.34, 5.18], [9.6, 8.41, 5.22], [1.73, 4.45, 4.39], [2.08, 2.66, 2.12], [8.55, 0.21, 4.51], [7.5, 5.43, 1.97], [1.41, 9.74, 4.73], [8.28, 2.61, 5.97], [3.97, 0.48, 4.21], [2.52, 0.63, 6.74], [4.19, 3.03, 4.09], [2.61, 6.07, 6.86], [10.39, 0.07, 6.7], [8.57, 6.11, 4.43], [8.23, 6.95, 7.78], [10.6, 1.85, 0.29], [8.12, 2.82, 3.27], [8.04, 3.09, 0.45], [7.44, 0.13, 10.34], [6.1, 1.71, 4.98]], "O": [[3.42, 8.72, 6.98], [10.13, 3.88, 2.05], [0.27, 2.65, 7.03], [7.59, 0.08, 7.6], [7.76, 0.47, 2.01], [5.42, 2.38, 0.98], [9.14, 6.05, 0.17], [1.91, 7.07, 4.41], [9.24, 4.46, 7.43], [3.86, 5.62, 10.16], [9.82, 10.38, 9.39], [1.47, 5.75, 0.05], [10.39, 4.21, 9.92], [1.69, 1.84, 4.63], [3.14, 8.02, 0.61], [0.08, 6.2, 8.58], [7.53, 8.22, 0.81], [0.08, 7.76, 10.6], [6.95, 9.29, 5.79], [3.34, 2.78, 10.21], [5.97, 7.09, 3.43], [1.2, 1.2, 8.86], [4.13, 3.99, 7.73], [10.3, 6.23, 6.03], [5.12, 10.58, 7.22], [6.2, 8.49, 8.41], [10.34, 1.42, 2.85], [5.54, 6.08, 7.68], [3.33, 8.8, 3.17], [9.59, 9.68, 1.3], [2.4, 7.52, 9.02], [1.21, 10.07, 0.25], [0.85, 8.37, 2.4], [3.39, 10.23, 9.18], [6.69, 6.3, 10.01], [0.87, 8.32, 7.03], [5.67, 9.46, 2.76], [7.72, 8.6, 3.34]], "Si": [[8.03, 9.8, 0.91], [2.52, 5.74, 5.11], [1.86, 8.49, 3.68], [9.46, 2.92, 10.2], [0.42, 2.46, 1.82], [0.19, 9.36, 5.96], [8.43, 0.46, 9.01], [9.56, 6.06, 7.52], [0.9, 1.04, 7.23], [4.25, 5.39, 6.91], [0.26, 8.86, 1.01], [7.13, 3.04, 4.69], [7.1, 5.88, 3.64], [8.77, 1.17, 3.19], [10.63, 6.12, 10.21], [2.42, 0.42, 5.01], [3.56, 10.24, 7.6], [2.27, 7.65, 7.44], [7.7, 6.57, 0.62], [0.36, 0.51, 10.06], [9.29, 2.87, 7.3], [4.18, 10.13, 2.83], [2.77, 6.77, 10.4], [6.39, 9.61, 7.29], [6.76, 6.93, 8.42], [2.46, 3.04, 3.78], [8.27, 9.28, 4.7], [8.41, 3.91, 1.9]]}}, "density": {"method": "The volume that VASP's r²SCAN+rVV10 gave after the learned potential's quench.", "known_error": "It was 4% from the measured density (root mean square) in 45 oxide glasses and dense films.", "g_per_cm3": 3.1}, "thermal_conductivity": {"method": "Calculated by the harmonic theory of Allen and Feldman, in r²SCAN+rVV10 without spin, by our plane-wave PAW DFT code. That relaxed the cell's atoms again at its volume, to 0.003 eV/Å, and found its force constants by perturbation theory, at 500 eV and Γ. They were interpolated to 4×4×4 wavevectors, with the long-ranged forces of the Born charges. A mode's diffusivity sums its couplings to the others by the heat flux, and we gave that sum's delta function a Gaussian's standard deviation of 1.6 meV, which is four spacings of the lower half of the modes. The modes have Bose–Einstein statistics, and the structure is frozen at every temperature. Anharmonicity, the long free paths of sound waves, any electrons' heat and a film's interfaces are left out.", "known_error": "It usually reads low, and it failed its check on films. For about 55 bulk oxide glasses at room temperature, it gave a median 0.8 of the measured value, and 0.65 to 1.1 for eight in ten. About a quarter of those were measured as diffusivities, which we multiplied by our own heat capacities. For 19 oxide and nitride films the median was 0.8 too, but that range was 0.5 to 1.6, and it predicted the changes between one laboratory's films no better than assuming none. In–Zn and In–Ga–Zn oxides read 0.45 to 0.75, and no oxide of Hf or Zr could be checked. Other temperatures are nearly unchecked, and the cold values can be much lower still, as Si₃N₄'s was at 100 K.", "at_300_k_w_per_m_k": 1.0, "along_x_y_and_z_at_300_k_w_per_m_k": [0.906, 1.09, 1.01], "by_temperature_w_per_m_k": {"100 K": 0.404, "150 K": 0.623, "200 K": 0.788, "250 K": 0.911, "300 K": 1.0, "400 K": 1.13, "500 K": 1.21, "600 K": 1.26}}, "dielectric_response": {"method": "Perturbation theory in r²SCAN+rVV10 by our DFT code, on a shifted 2×2×2 mesh, with the ions' part from the harmonic modes at Γ. One soft mode can dominate that part in a cell.", "known_error": "These weren't themselves checked against measurements. In 356 oxide cells both constants were a median 2% above those of a method in VASP, whose static constant erred by about 25% against measured oxides. That one was 1.6 to 1.8 times too high for five of nine films with much La or Zr, and only 0.4 to 0.6 of the four highest measured constants, those of Nb₂O₅, SrTa₂O₆, LaLuO₃ and a bismuth borate.", "electronic_dielectric_constant": 3.13, "static_dielectric_constant": 7.33, "mean_born_charges_e": {"Al": 2.77, "B": 2.21, "La": 3.8, "N": -2.23, "O": -1.9, "Si": 3.29}}, "run_times": ["r²SCAN+rVV10 relaxation, perturbation theory with a field and Allen–Feldman sums in our DFT code (100 atoms): 371 s on 16 vCPUs (AMD EPYC)."]}